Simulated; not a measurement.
{"formula": "ZnVSiO5", "space_group": "P-1", "property": "phonon spectrum", "method": {"name": "harmonic phonons by finite displacements in r²SCAN+U", "program": "The DFT code for the forces and phonopy 4.13 for the interpolation, with our own scripts for the force constants and sums", "known_error": "In our tests of r²SCAN on magnetic insulators, mostly with a U, the highest optical frequency at Γ, without any longitudinal shift, was typically 1% from the measured one and at worst 35% (17 crystals), and the entropy, which lacks the spins' part, up to 22% too low (4)."}, "notes": ["The force constants are from frozen waves at 8 distinct wavevectors, on a superlattice that is at least 10 Å across.", "The LO–TO splitting is from Born charges and ε∞ found by perturbation theory with PBEsol+U, on the crystal as relaxed in PBEsol+U, with a U of 2.4 eV on V, so the longitudinal modes and the highest frequency are less sure than the rest.", "The optical frequencies at Γ are without the shift of the longitudinal modes.", "The sums over the modes are given whether or not the crystal survives to each temperature, and leave out anharmonicity, thermal expansion and the spins' part.", "An instability between the calculated wavevectors could be missed, as could a weak one to a uniform strain.", "The Debye temperature is that of a Debye spectrum with the same mean frequency, and can lie far from the usual one, which rests on the sound waves.", "The dispersion's lines are in the reciprocal axes of the conventional cell, and run from Γ up to the wave that doubles the primitive cell. A point with * is interpolated, which is least sure for the lowest branches, and can make a real mode imaginary. At ζ = 0 the longitudinal modes have their shift for that direction.", "Wavevectors q are in the reciprocal axes of the conventional cell.", "The remaining notes are on the crystal's structure and ground state.", "r²SCAN+U can choose the wrong magnetic order, or give one to a crystal that really has none.", "A U can give moments to a compound with one d electron that really has none, as it does the metal SrVO₃, and VO₂, whose ions really pair."], "caution": "The crystal's structure or ground state is in some doubt; see the notes after the results.", "values": {"has_imaginary_modes": false, "highest_frequency_cm-1": 1061, "optical_frequencies_at_gamma_cm-1": [87, 96, 119, 139, 148, 170, 187, 197, 211, 213, 245, 249, 270, 279, 289, 311, 315, 339, 341, 363, 382, 386, 399, 414, 428, 436, 464, 493, 508, 524, 541, 544, 572, 581, 610, 626, 711, 834, 857, 874, 899, 912, 932, 949, 1000], "highest_longitudinal_frequency_at_gamma_cm-1": 1036, "frequencies_at_zone_boundary_cm-1": {"q = (1/2, 0, 0)": [57, 86, 92, 92, 129, 142, 149, 161, 185, 187, 200, 215, 235, 237, 244, 249, 286, 288, 299, 310, 315, 344, 351, 388, 401, 406, 423, 439, 449, 474, 483, 493, 525, 528, 555, 560, 598, 625, 654, 726, 851, 870, 890, 907, 911, 947, 948, 1061], "q = (0, 1/2, 0)": [64, 91, 92, 109, 115, 126, 140, 163, 183, 195, 200, 221, 223, 227, 236, 259, 260, 278, 284, 306, 332, 367, 368, 387, 399, 405, 418, 437, 450, 456, 487, 510, 533, 549, 558, 558, 598, 615, 649, 714, 838, 859, 883, 910, 922, 949, 992, 1012], "q = (1/2, 1/2, 1/2)": [65, 77, 106, 134, 137, 157, 171, 194, 200, 202, 219, 225, 251, 254, 260, 268, 277, 280, 292, 306, 340, 344, 354, 371, 393, 405, 412, 414, 467, 475, 477, 514, 519, 530, 543, 586, 619, 633, 664, 684, 860, 864, 888, 902, 930, 934, 973, 1030], "q = (0, 0, 1/2)": [66, 84, 96, 99, 124, 132, 146, 156, 167, 181, 216, 224, 232, 245, 246, 272, 298, 304, 308, 326, 354, 357, 374, 384, 384, 396, 412, 448, 461, 464, 490, 491, 538, 539, 559, 569, 595, 632, 700, 711, 840, 858, 893, 895, 933, 958, 977, 1008], "q = (0, 1/2, 1/2)": [68, 77, 94, 129, 135, 142, 164, 168, 179, 191, 207, 211, 230, 255, 255, 274, 288, 289, 304, 316, 326, 355, 377, 380, 399, 404, 417, 434, 445, 462, 478, 511, 528, 537, 567, 582, 616, 618, 683, 688, 843, 858, 886, 896, 921, 925, 1004, 1019], "q = (1/2, 0, 1/2)": [72, 75, 104, 116, 129, 142, 158, 175, 183, 200, 218, 236, 242, 252, 256, 263, 280, 285, 302, 321, 346, 349, 377, 377, 389, 406, 424, 433, 458, 459, 486, 494, 522, 532, 544, 567, 603, 656, 671, 702, 856, 861, 890, 911, 927, 940, 952, 1044], "q = (1/2, 1/2, 0)": [77, 93, 100, 119, 132, 135, 165, 182, 187, 199, 201, 214, 238, 238, 243, 249, 280, 287, 300, 319, 323, 357, 364, 373, 378, 394, 405, 432, 441, 466, 481, 521, 535, 539, 552, 571, 581, 606, 661, 708, 853, 865, 890, 896, 929, 943, 976, 1028]}, "dispersion_cm-1": {"(ζ, 0, 0)": {"ζ = 0": [0, 0, 0, 87, 96, 119, 139, 153, 170, 187, 197, 211, 213, 245, 249, 270, 279, 295, 313, 315, 341, 363, 365, 385, 386, 414, 414, 429, 436, 470, 493, 521, 528, 544, 572, 579, 597, 610, 633, 711, 857, 864, 876, 899, 931, 949, 1000, 1036], "ζ = 1/4*": [49, 63, 89, 94, 125, 135, 141, 150, 167, 182, 199, 211, 221, 236, 242, 271, 284, 292, 305, 309, 344, 351, 369, 377, 387, 404, 420, 432, 454, 479, 483, 494, 526, 539, 552, 569, 592, 629, 650, 717, 854, 869, 883, 904, 924, 950, 962, 1055], "ζ = 1/2": [57, 86, 92, 92, 129, 142, 149, 161, 185, 187, 200, 215, 235, 237, 244, 249, 286, 288, 299, 310, 315, 344, 351, 388, 401, 406, 423, 439, 449, 474, 483, 493, 525, 528, 555, 560, 598, 625, 654, 726, 851, 870, 890, 907, 911, 947, 948, 1061]}, "(0, ζ, 0)": {"ζ = 0": [0, 0, 0, 87, 97, 124, 139, 153, 170, 190, 197, 213, 216, 245, 249, 274, 279, 298, 313, 318, 341, 350, 363, 386, 397, 414, 420, 436, 461, 479, 493, 511, 526, 544, 565, 572, 597, 610, 631, 711, 850, 857, 899, 901, 912, 949, 1000, 1001], "ζ = 1/4*": [55, 67, 84, 102, 110, 131, 142, 158, 168, 184, 198, 208, 213, 233, 255, 265, 272, 286, 299, 315, 335, 350, 371, 388, 397, 415, 422, 438, 444, 468, 494, 515, 532, 540, 560, 565, 596, 620, 637, 713, 845, 856, 890, 904, 922, 949, 994, 1008], "ζ = 1/2": [64, 91, 92, 109, 115, 126, 140, 163, 183, 195, 200, 221, 223, 227, 236, 259, 260, 278, 284, 306, 332, 367, 368, 387, 399, 405, 418, 437, 450, 456, 487, 510, 533, 549, 558, 558, 598, 615, 649, 714, 838, 859, 883, 910, 922, 949, 992, 1012]}, "(0, 0, ζ)": {"ζ = 0": [0, 0, 0, 87, 97, 139, 142, 170, 173, 197, 207, 213, 222, 249, 255, 279, 285, 292, 314, 317, 341, 355, 363, 386, 386, 414, 426, 432, 436, 490, 493, 512, 535, 544, 546, 572, 610, 624, 691, 711, 841, 857, 889, 899, 929, 949, 982, 1000], "ζ = 1/4*": [53, 57, 68, 93, 120, 132, 146, 152, 168, 189, 214, 225, 231, 239, 259, 271, 290, 295, 306, 322, 343, 364, 371, 383, 389, 404, 418, 435, 450, 483, 485, 507, 535, 542, 553, 571, 602, 628, 695, 712, 840, 858, 890, 898, 931, 953, 979, 1005], "ζ = 1/2": [66, 84, 96, 99, 124, 132, 146, 156, 167, 181, 216, 224, 232, 245, 246, 272, 298, 304, 308, 326, 354, 357, 374, 384, 384, 396, 412, 448, 461, 464, 490, 491, 538, 539, 559, 569, 595, 632, 700, 711, 840, 858, 893, 895, 933, 958, 977, 1008]}}, "density_of_states": {"bin_width_cm-1": 100, "percent_of_modes": [6, 15, 18, 14, 12, 11, 5, 2, 7, 8, 2]}, "mean_frequency_cm-1": 439, "mean_frequency_by_element_cm-1": {"Zn": 168, "V": 316, "Si": 576, "O": 491}, "debye_temperature_of_the_mean_frequency_K": 842, "widest_gap_cm-1": 100, "branch_groups": [{"branches": 40, "range_cm-1": [0, 734], "kinetic_energy_percent": {"O": 61, "Zn": 15, "V": 15}}, {"branches": 8, "range_cm-1": [834, 1061], "kinetic_energy_percent": {"O": 72, "Si": 27}}], "zero_point_energy_meV_per_atom": 81.7, "vibrational_free_energy_meV_per_atom": {"50 K": 82, "100 K": 80, "200 K": 73, "298 K": 59, "600 K": -16, "1000 K": -168}, "vibrational_entropy_J_per_K_mol_atoms": {"50 K": 0.9, "100 K": 3.7, "200 K": 10.4, "298 K": 16.5, "600 K": 30.5, "1000 K": 42.3}, "isochoric_heat_capacity_J_per_K_mol_atoms": {"50 K": 2.2, "100 K": 6.4, "200 K": 13.2, "298 K": 17.2, "600 K": 22.2, "1000 K": 23.9}, "isochoric_specific_heat_at_298_K_J_per_g_K": 0.614, "mean_on_site_force_constant_N_per_m": {"Zn": 159, "V": 383, "Si": 689, "O": 289}, "rms_displacement_along_one_axis_at_298_K_Å": {"Zn": 0.097, "V": 0.065, "Si": 0.062, "O": 0.08}, "rms_displacement_along_one_axis_at_0_K_Å": {"Zn": 0.046, "V": 0.038, "Si": 0.04, "O": 0.055}, "rms_displacement_by_axis_at_298_K_Å": {"Zn": {"a": 0.066, "b": 0.089, "c": 0.128}, "V": {"a": 0.061, "b": 0.066, "c": 0.067}, "Si": {"a": 0.055, "b": 0.062, "c": 0.068}, "O": {"a": 0.074, "b": 0.081, "c": 0.084}}}, "structure": {"cell": {"a": 5.139, "b": 5.46, "c": 7.087, "alpha": 106.6, "beta": 107.04, "gamma": 101.23}, "sites": [["Zn", "2i", 0.274, 0.6627, 0.2733], ["V", "1a", 0, 0, 0], ["V", "1b", 0, 0, 0.5], ["Si", "2i", 0.3154, 0.6461, 0.7571], ["O", "2i", 0.0818, 0.6514, 0.8727], ["O", "2i", 0.1026, 0.955, 0.2715], ["O", "2i", 0.2389, 0.7682, 0.5719], ["O", "2i", 0.3379, 0.3415, 0.6667], ["O", "2i", 0.3653, 0.1888, 0.0675]], "relaxed_in": "r²SCAN+U (U = 1 eV on V)", "starting_structure": "a calculated one from the Alexandria database"}, "ground_state": {"method": "r²SCAN+U", "program": "dft", "energy_above_hull_meV_per_atom": 46, "magnetic_order": "ferromagnetic", "kind_of_order_is_decided_in_this_method": false}, "notes_on_the_results": {"notes": ["The zone's boundary is listed only where a wave doubles the cell. The softest mode there has 42% of its kinetic energy on V, 40% on Zn and 13% on O, and moves the atoms mostly along c. V moves furthest.", "The forces are those of its calculated ferromagnetic order at 0 K.", "The remaining notes are on the crystal's structure and ground state.", "The magnetic order is undecided, since the lowest states are too close to rank with confidence.", "The gap depends on the order: in r²SCAN+U and on the same k-points, another state, with opposed spins and no net moment, has a gap that is 0.11 eV wider."]}, "run_times": {"this_property": ["r²SCAN+U single point, 232 runs (spin-polarised): from 15 s (16 atoms, 144 k-points) to 2.0 min (32 atoms, 72 k-points) on 16 vCPUs, summing to 2.8 h.", "PBEsol+U single point, 4 runs (16 atoms, spin-polarised): from 9 s (36 k-points, light settings) to 22 s (60 k-points) on 4 vCPUs (Intel Xeon), summing to 58 s.", "PBEsol+U single point (16 atoms, 240 k-points, spin-polarised): 13 s on 16 vCPUs (AMD EPYC).", "PBEsol+U search for the lowest filling of the orbitals, 2 runs (16 atoms, 18 k-points, spin-polarised, light settings): 7 to 97 s each on 4 vCPUs (Intel Xeon).", "PBEsol+U relaxation (16 atoms, 60 k-points, spin-polarised, 7 steps): 12 s on 16 vCPUs (AMD EPYC).", "PBEsol+U single point with band energies, 3 runs (16 atoms, 240 k-points, spin-polarised): from 14 s (bands at 54 k-points) to 21 s (bands at 216 k-points) on 16 vCPUs (AMD EPYC), summing to 53 s.", "PBEsol+U DFPT permittivity and Born charges with their ground state (16 atoms, 144 k-points, further k-points of its own for the field's response, spin-polarised): 81 s on 16 vCPUs (AMD EPYC).", "phonopy, phonon spectrum and thermal properties from given force constants (16 atoms): 26 s on 4 vCPUs (Intel Xeon).", "phonopy, phonon density of states from given force constants (16 atoms): 11 s on 4 vCPUs (Intel Xeon).", "phonopy, phonon dispersion from given force constants (16 atoms): 1 s on 4 vCPUs (AMD EPYC).", "Together these used 45 vCPU-hours."]}}